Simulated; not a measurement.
{"series": "Core levels after adsorption of the disubstituted silanes, SiH2X2, on bare Mo(110)", "what_changes": "the group X", "about": "These values are gathered from the members' own records, and the series may have further members that aren't given here. A pair of members is compared in the methods that have both. The methods disagree on it if two put it in opposite orders, each by more than any stated margin, and it's otherwise too close to tell if one is within that margin. Signs are counted likewise. A percentage is null where the mean size is within the margin. Agreement between methods doesn't show that they're right.", "quantities": [{"quantity": "Si 2p3/2 binding energy from the Fermi level, in eV", "methods_and_checks": ["Plane-wave PAW DFT in VASP 6.6.1, as the difference of total energies with and without a core hole, corrected on a surface for the hole's periodic images. Each functional takes the same structure, which r²SCAN+rVV10 in our DFT code relaxed, mostly from a learned potential's proposal. Each element's binding energies are tied to one measured line, so the functionals' agreement on their size shows little, and it's their changes between members that test them. The runs have a frozen core, and on our test molecules r²SCAN's 2p shifts of Al, Si, P and S were on average 6 to 7% larger than all-electron PySCF's, by up to 0.6 eV, and some metals' were off by as large a share or more. A small shift whose initial- and final-state parts nearly cancel can be off by a larger one. A member with unlike atoms of an element gives the sort that its note names. Unless the quantity names an element, that atom can be of another element from one member to the next, as the one that binds comes first. Outside metals each face has its own zero, its vacuum level, so a change of binding energy between faces includes that of their potentials, and spectra wouldn't show it as it stands. Members can differ in their site and coverage, and their own records have the known errors."], "members": [{"member": "SiH2Cl2", "note": "2p3/2 of Si in SiH2Cl2, bonded to 2 H and 2 Cl, and to 3 Mo of the surface; its sort is unchecked against measurements", "r²SCAN": 101.03, "RPBE": 101.0, "PBEsol": 101.01}, {"member": "SiH2(NMe2)2", "note": "2p3/2 of Si in SiH2(NMe2)2, bonded to 2 H and 2 N, and to 2 Mo of the surface; its sort is unchecked against measurements", "r²SCAN": 100.56, "RPBE": 100.57, "PBEsol": 100.54}, {"member": "SiH2(NEt2)2", "note": "2p3/2 of Si in SiH2(NEt2)2, bonded to 2 H and 2 N, and to 4 Mo of the surface; its sort is unchecked against measurements", "r²SCAN": 100.7, "RPBE": 100.69, "PBEsol": 100.67}, {"member": "SiH2(NHtBu)2", "note": "2p3/2 of Si in SiH2(NHtBu)2, bonded to 2 H and 2 N, and to 4 Mo of the surface; its sort is unchecked against measurements", "r²SCAN": 100.82, "RPBE": 100.8, "PBEsol": 100.78}], "agreement": {"margin": 0.1, "all methods": {"on_each_member's_sign": {"agree": 4, "disagree": 0}, "on_each_pair's_order": {"agree": 6, "disagree": 0}}, "RPBE against r²SCAN": {"on_each_member's_sign": {"agree": 4, "disagree": 0}, "on_each_pair's_order": {"agree": 6, "disagree": 0}, "mean_difference": -0.0125, "mean_absolute_difference_as_percent_of_the_mean_size": 0.0, "mean_absolute_difference_in_changes_between_members_as_percent_of_their_mean_size": 8.5}, "PBEsol against r²SCAN": {"on_each_member's_sign": {"agree": 4, "disagree": 0}, "on_each_pair's_order": {"agree": 6, "disagree": 0}, "mean_difference": -0.0275, "mean_absolute_difference_as_percent_of_the_mean_size": 0.0, "mean_absolute_difference_in_changes_between_members_as_percent_of_their_mean_size": 4.6}}}, {"quantity": "shift of the named atom's line from the free molecule's, in eV", "methods_and_checks": ["Plane-wave PAW DFT in VASP 6.6.1, as the difference of total energies with and without a core hole, corrected on a surface for the hole's periodic images. Each functional takes the same structure, which r²SCAN+rVV10 in our DFT code relaxed, mostly from a learned potential's proposal. Each element's binding energies are tied to one measured line, so the functionals' agreement on their size shows little, and it's their changes between members that test them. The runs have a frozen core, and on our test molecules r²SCAN's 2p shifts of Al, Si, P and S were on average 6 to 7% larger than all-electron PySCF's, by up to 0.6 eV, and some metals' were off by as large a share or more. A small shift whose initial- and final-state parts nearly cancel can be off by a larger one. A member with unlike atoms of an element gives the sort that its note names. Unless the quantity names an element, that atom can be of another element from one member to the next, as the one that binds comes first. Outside metals each face has its own zero, its vacuum level, so a change of binding energy between faces includes that of their potentials, and spectra wouldn't show it as it stands. Members can differ in their site and coverage, and their own records have the known errors."], "members": [{"member": "SiH2Cl2", "note": "2p3/2 of Si in SiH2Cl2, bonded to 2 H and 2 Cl, and to 3 Mo of the surface; counted from free SiH2Cl2's Si bonded to 2 H and 2 Cl; its sort is unchecked against measurements", "r²SCAN": -3.18, "RPBE": -3.25, "PBEsol": -2.99}, {"member": "SiH2(NMe2)2", "note": "2p3/2 of Si in SiH2(NMe2)2, bonded to 2 H and 2 N, and to 2 Mo of the surface; counted from free SiH2(NMe2)2's Si bonded to 2 H and 2 N; its sort is unchecked against measurements", "r²SCAN": -1.15, "RPBE": -1.24, "PBEsol": -1.0}, {"member": "SiH2(NEt2)2", "note": "2p3/2 of Si in SiH2(NEt2)2, bonded to 2 H and 2 N, and to 4 Mo of the surface; counted from free SiH2(NEt2)2's Si bonded to 2 H and 2 N; its sort is unchecked against measurements", "r²SCAN": -0.79, "RPBE": -0.89, "PBEsol": -0.65}, {"member": "SiH2(NHtBu)2", "note": "2p3/2 of Si in SiH2(NHtBu)2, bonded to 2 H and 2 N, and to 4 Mo of the surface; counted from free SiH2(NHtBu)2's Si bonded to 2 H and 2 N; its sort is unchecked against measurements", "r²SCAN": -0.82, "RPBE": -0.92, "PBEsol": -0.69}], "agreement": {"margin": 0.1, "all methods": {"on_each_member's_sign": {"agree": 4, "disagree": 0}, "on_each_pair's_order": {"agree": 5, "disagree": 0, "too_close_to_tell": 1}}, "RPBE against r²SCAN": {"on_each_member's_sign": {"agree": 4, "disagree": 0}, "on_each_pair's_order": {"agree": 5, "disagree": 0, "too_close_to_tell": 1}, "mean_difference": -0.09, "mean_absolute_difference_as_percent_of_the_mean_size": 6.1, "mean_absolute_difference_in_changes_between_members_as_percent_of_their_mean_size": 1.3}, "PBEsol against r²SCAN": {"on_each_member's_sign": {"agree": 4, "disagree": 0}, "on_each_pair's_order": {"agree": 5, "disagree": 0, "too_close_to_tell": 1}, "mean_difference": 0.152, "mean_absolute_difference_as_percent_of_the_mean_size": 10.3, "mean_absolute_difference_in_changes_between_members_as_percent_of_their_mean_size": 2.5}}}, {"quantity": "shift from the substrate's own line, of a surface atom that the species has changed, in eV", "methods_and_checks": ["Plane-wave PAW DFT in VASP 6.6.1, as the difference of total energies with and without a core hole, corrected on a surface for the hole's periodic images. Each functional takes the same structure, which r²SCAN+rVV10 in our DFT code relaxed, mostly from a learned potential's proposal. Each element's binding energies are tied to one measured line, so the functionals' agreement on their size shows little, and it's their changes between members that test them. The runs have a frozen core, and on our test molecules r²SCAN's 2p shifts of Al, Si, P and S were on average 6 to 7% larger than all-electron PySCF's, by up to 0.6 eV, and some metals' were off by as large a share or more. A small shift whose initial- and final-state parts nearly cancel can be off by a larger one. A member with unlike atoms of an element gives the sort that its note names. Unless the quantity names an element, that atom can be of another element from one member to the next, as the one that binds comes first. Outside metals each face has its own zero, its vacuum level, so a change of binding energy between faces includes that of their potentials, and spectra wouldn't show it as it stands. Members can differ in their site and coverage, and their own records have the known errors."], "members": [{"member": "SiH2Cl2", "note": "3d5/2 of surface Mo bonded to H and 10 Mo, and to Si of the species; its sort is unchecked against measurements", "r²SCAN": -0.25, "RPBE": -0.25, "PBEsol": -0.26}, {"member": "SiH2(NMe2)2", "note": "3d5/2 of surface Mo bonded to 10 Mo, and to N of the species; its sort is unchecked against measurements", "r²SCAN": -0.05, "RPBE": -0.07, "PBEsol": -0.07}, {"member": "SiH2(NEt2)2", "note": "3d5/2 of surface Mo bonded to H and 10 Mo, and to Si of the species; its sort is unchecked against measurements", "r²SCAN": -0.35, "RPBE": -0.34, "PBEsol": -0.35}, {"member": "SiH2(NHtBu)2", "note": "3d5/2 of surface Mo bonded to H and 10 Mo, and to Si of the species; its sort is unchecked against measurements", "r²SCAN": -0.35, "RPBE": -0.34, "PBEsol": -0.35}], "agreement": {"margin": 0.1, "all methods": {"on_each_member's_sign": {"agree": 3, "disagree": 0, "too_close_to_tell": 1}, "on_each_pair's_order": {"agree": 3, "disagree": 0, "too_close_to_tell": 3}}, "RPBE against r²SCAN": {"on_each_member's_sign": {"agree": 3, "disagree": 0, "too_close_to_tell": 1}, "on_each_pair's_order": {"agree": 3, "disagree": 0, "too_close_to_tell": 3}, "mean_difference": 0.0, "mean_absolute_difference_as_percent_of_the_mean_size": 4.0, "mean_absolute_difference_in_changes_between_members_as_percent_of_their_mean_size": 10.0}, "PBEsol against r²SCAN": {"on_each_member's_sign": {"agree": 3, "disagree": 0, "too_close_to_tell": 1}, "on_each_pair's_order": {"agree": 3, "disagree": 0, "too_close_to_tell": 3}, "mean_difference": -0.0075, "mean_absolute_difference_as_percent_of_the_mean_size": 3.0, "mean_absolute_difference_in_changes_between_members_as_percent_of_their_mean_size": 7.0}}}, {"quantity": "N 1s binding energy from the Fermi level, in eV", "methods_and_checks": ["Plane-wave PAW DFT in VASP 6.6.1, as the difference of total energies with and without a core hole, corrected on a surface for the hole's periodic images. Each functional takes the same structure, which r²SCAN+rVV10 in our DFT code relaxed, mostly from a learned potential's proposal. Each element's binding energies are tied to one measured line, so the functionals' agreement on their size shows little, and it's their changes between members that test them. The runs have a frozen core, and on our test molecules r²SCAN's 2p shifts of Al, Si, P and S were on average 6 to 7% larger than all-electron PySCF's, by up to 0.6 eV, and some metals' were off by as large a share or more. A small shift whose initial- and final-state parts nearly cancel can be off by a larger one. A member with unlike atoms of an element gives the sort that its note names. Unless the quantity names an element, that atom can be of another element from one member to the next, as the one that binds comes first. Outside metals each face has its own zero, its vacuum level, so a change of binding energy between faces includes that of their potentials, and spectra wouldn't show it as it stands. Members can differ in their site and coverage, and their own records have the known errors."], "members": [{"member": "SiH2(NMe2)2", "note": "1s of N in SiH2(NMe2)2, bonded to 2 C and Si, and to Mo of the surface; its sort is unchecked against measurements", "r²SCAN": 398.87, "RPBE": 398.91, "PBEsol": 399.02}, {"member": "SiH2(NEt2)2", "note": "1s of N in SiH2(NEt2)2, bonded to 2 C and Si, and to Mo of the surface; its sort is unchecked against measurements", "r²SCAN": 398.78, "RPBE": 398.8, "PBEsol": 398.93}, {"member": "SiH2(NHtBu)2", "note": "1s of N in SiH2(NHtBu)2, bonded to H, C and Si, and to Mo of the surface; its sort is unchecked against measurements", "r²SCAN": 398.78, "RPBE": 398.78, "PBEsol": 398.87}], "agreement": {"margin": 0.1, "all methods": {"on_each_member's_sign": {"agree": 3, "disagree": 0}, "on_each_pair's_order": {"agree": 0, "disagree": 0, "too_close_to_tell": 3}}, "RPBE against r²SCAN": {"on_each_member's_sign": {"agree": 3, "disagree": 0}, "on_each_pair's_order": {"agree": 0, "disagree": 0, "too_close_to_tell": 3}, "mean_difference": 0.02, "mean_absolute_difference_as_percent_of_the_mean_size": 0.0, "mean_absolute_difference_in_changes_between_members_as_percent_of_their_mean_size": null}, "PBEsol against r²SCAN": {"on_each_member's_sign": {"agree": 3, "disagree": 0}, "on_each_pair's_order": {"agree": 0, "disagree": 0, "too_close_to_tell": 3}, "mean_difference": 0.13, "mean_absolute_difference_as_percent_of_the_mean_size": 0.0, "mean_absolute_difference_in_changes_between_members_as_percent_of_their_mean_size": null}}}, {"quantity": "C 1s binding energy from the Fermi level, in eV", "methods_and_checks": ["Plane-wave PAW DFT in VASP 6.6.1, as the difference of total energies with and without a core hole, corrected on a surface for the hole's periodic images. Each functional takes the same structure, which r²SCAN+rVV10 in our DFT code relaxed, mostly from a learned potential's proposal. Each element's binding energies are tied to one measured line, so the functionals' agreement on their size shows little, and it's their changes between members that test them. The runs have a frozen core, and on our test molecules r²SCAN's 2p shifts of Al, Si, P and S were on average 6 to 7% larger than all-electron PySCF's, by up to 0.6 eV, and some metals' were off by as large a share or more. A small shift whose initial- and final-state parts nearly cancel can be off by a larger one. A member with unlike atoms of an element gives the sort that its note names. Unless the quantity names an element, that atom can be of another element from one member to the next, as the one that binds comes first. Outside metals each face has its own zero, its vacuum level, so a change of binding energy between faces includes that of their potentials, and spectra wouldn't show it as it stands. Members can differ in their site and coverage, and their own records have the known errors."], "members": [{"member": "SiH2(NMe2)2", "note": "1s of C in SiH2(NMe2)2, bonded to 3 H and N; its sort is unchecked against measurements", "r²SCAN": 285.81, "RPBE": 285.81, "PBEsol": 285.73}, {"member": "SiH2(NEt2)2", "note": "1s of C in SiH2(NEt2)2, bonded to 2 H, N and C; its sort is unchecked against measurements", "r²SCAN": 285.75, "RPBE": 285.73, "PBEsol": 285.7}, {"member": "SiH2(NHtBu)2", "note": "1s of C in SiH2(NHtBu)2, bonded to N and 3 C; its sort is unchecked against measurements", "r²SCAN": 286.48, "RPBE": 286.47, "PBEsol": 286.51}], "agreement": {"margin": 0.1, "all methods": {"on_each_member's_sign": {"agree": 3, "disagree": 0}, "on_each_pair's_order": {"agree": 2, "disagree": 0, "too_close_to_tell": 1}}, "RPBE against r²SCAN": {"on_each_member's_sign": {"agree": 3, "disagree": 0}, "on_each_pair's_order": {"agree": 2, "disagree": 0, "too_close_to_tell": 1}, "mean_difference": -0.01, "mean_absolute_difference_as_percent_of_the_mean_size": 0.0, "mean_absolute_difference_in_changes_between_members_as_percent_of_their_mean_size": 2.7}, "PBEsol against r²SCAN": {"on_each_member's_sign": {"agree": 3, "disagree": 0}, "on_each_pair's_order": {"agree": 2, "disagree": 0, "too_close_to_tell": 1}, "mean_difference": -0.0333, "mean_absolute_difference_as_percent_of_the_mean_size": 0.0, "mean_absolute_difference_in_changes_between_members_as_percent_of_their_mean_size": 15.1}}}]}